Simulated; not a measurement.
{"formula": "CoInUS3", "space_group": "Cmcm", "property": "magnetic ordering temperature, exchange couplings and magnons", "method": {"name": "r²SCAN fit to collinear orders' energies, with a classical Monte Carlo", "program": "The DFT code and UppASD 6.0.2", "known_error": "On insulators in our tests, it came within a quarter of the measured ordering temperature for 8 of 17, and was mostly too high."}, "notes": ["The couplings are from the energies of collinear orders, with the relaxed crystal held. 18 runs were made, in cells of up to 24 atoms. The k-meshes have 32 to 80 points.", "The Curie–Weiss temperature is much rougher than an ordering temperature, and can have the wrong sign where couplings compete.", "With the same couplings, quantum spins S would have mean-field and Curie–Weiss temperatures (S + 1)/S times as large as these classical ones.", "The remaining notes are on the crystal's structure and ground state.", "A partly filled 5f shell has several states in r²SCAN, and a calculation can end in one that is up to 0.1 eV per atom above the lowest, with another gap and another ranking of the magnetic orders.", "The ground state's moments on uranium are the spins alone, without the orbital moments that spin–orbit coupling brings. The real moments on uranium, and their order, may be quite different, or they may vanish.", "r²SCAN puts the filled 5f levels of uranium too high and the empty ones too low, so the real gap may be much wider than r²SCAN's.", "With spin–orbit coupling a gap in r²SCAN is usually too narrow, so it needn't be nearer the real one than the gap without.", "r²SCAN can choose the wrong magnetic order, or give one to a crystal that really has none.", "r²SCAN puts the magnetic metals Cr, Fe and Co too low in energy beside many of their compounds, so this crystal's energy above the hull may be too high."], "caution": "Some of these results are doubtful; see the notes after them.", "values": {"curie_temperature_K": null}, "structure": {"cell": {"a": 3.889, "b": 14.068, "c": 10.364}, "sites": [["Co", "4c", 0, 0.4555, 0.25], ["In", "4c", 0, 0.7378, 0.25], ["U", "4a", 0, 0, 0], ["S", "4c", 0, 0.0563, 0.25], ["S", "8f", 0, 0.372, 0.0628]], "relaxed_in": "r²SCAN", "starting_structure": "a calculated one from the Alexandria database"}, "ground_state": {"method": "r²SCAN", "program": "dft", "energy_above_hull_meV_per_atom": 88, "magnetic_order": "ferrimagnetic"}, "notes_on_the_results": {"notes": ["The fit is too poor for any of the figures below to be given as a value. Such a misfit comes from couplings of more than two spins, from orbitals that are filled differently in different orders, or from longer couplings than could be fitted.", "They are fitted to E = −Σ J e·e over pairs of unit vectors, so a positive J favours parallel spins. There are 8 couplings, out to 6.9 Å, which take in those of longer bonds. Of the couplings, 6 are too small to tell from none, and taken as none. The fit has no separate term for one bond within that reach, at 6.41 Å, so its coupling is either missing or taken in by others. The fit misses the energies by 6.0 meV per spin, where those energies span 34 meV per spin. The spins are Co 2.0 and U 2.0 μB, by the orders' net moments. Spin–orbit coupling is left out, and the functional describes the f moments of U badly, so what follows may be far from the truth.", "The chief couplings in meV, each with the first atom's number of such neighbours and how their spins lie: Co–U −4.90 (4 at 3.30 Å, opposed); Co–Co +3.85 (4 at 6.60 Å, parallel).", "All of one atom's couplings add up to: Co +35.0, U +19.6 meV. In such a sum each counts as positive where it favours this order. In the model, parallel spins lie 20 meV per spin above this order, with the structure held.", "In the model this order is stable against every small turn, so no spiral, canting or other order lies lower.", "In a classical Monte Carlo (UppASD) it orders at 62 K, against 111 K in mean field. In one direction its order has next to no stiffness, since its layers or chains are hardly coupled or since couplings cancel, and a lone layer or chain of such spins never quite orders. So the Monte Carlo's figure is only an estimate: the temperature at which the order spreads across the finite sample that was simulated, or across one of its layers. Whether and where the real crystal orders would depend on its anisotropy and on quantum fluctuations, which are left out. The Curie–Weiss temperature is −46 K for these classical spins.", "Magnons, by UppASD's linear spin-wave theory without anisotropy: their band is 50 meV wide, and long waves travel at 12 km/s in the fastest direction. The long waves' speed in the slowest direction couldn't be settled."]}, "run_times": {"this_property": ["r²SCAN single point, 5 runs (12 atoms, 80 k-points, spin-polarised): 43 s to 2.2 min each on 4 vCPUs (Intel Xeon), summing to 5.6 min.", "r²SCAN single point, 13 runs (24 atoms, spin-polarised): from 14 s to 78 s (both of those: 32 k-points) on 16 vCPUs (Intel Xeon), summing to 9.2 min.", "UppASD, classical Heisenberg Monte Carlo temperature scan with the model's ground state and spin waves (4 spins and 12 couplings per cell, supercells of some thousands of spins): 21 s on 16 vCPUs (Intel Xeon).", "Together these used 2.9 vCPU-hours."]}}